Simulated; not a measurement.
{"material": "amorphous Hf₅₃Zr₄₇ oxide", "nominal_atomic_percent": {"Hf": 17.67, "O": 66.67, "Zr": 15.67}, "how_its_cells_were_made": "The learned potential PET-MAD-S 1.6 cooled 6 melts of about 102 atoms (starting temperature 4100 to 4500 K) at 91 to 280 K/ps, with its pressure corrected to DFT's, to 45% of their starting temperature, and then to 300 K in a few ps. VASP, in r²SCAN+rVV10 without spin, then relaxed each glass's atoms and volume at 0 K. Springs kept the hot anions from pairing. So fast a quench leaves more disorder than a real glass has, and the composition may really crystallise or unmix.", "cells": 6, "density": {"method": "The volume that VASP's r²SCAN+rVV10 gave after the learned potential's quench.", "known_error": "It was 4% from the measured density (root mean square) in 45 oxide glasses and dense films.", "g_per_cm3": 7.59}, "thermal_conductivity": {"method": "Calculated by the harmonic theory of Allen and Feldman, in r²SCAN+rVV10 without spin, by our plane-wave PAW DFT code. That relaxed each cell's atoms again at its volume, to 0.003 eV/Å, and found its force constants by perturbation theory, at 500 eV and Γ. They were interpolated to 4×4×4 wavevectors, with the long-ranged forces of the Born charges. A mode's diffusivity sums its couplings to the others by the heat flux, and we gave that sum's delta function a Gaussian's standard deviation of 1.1 meV, which is four spacings of the lower half of the modes. The modes have Bose–Einstein statistics, and the structure is frozen at every temperature. Anharmonicity, the long free paths of sound waves, any electrons' heat and a film's interfaces are left out.", "known_error": "It usually reads low, and it failed its check on films. For about 55 bulk oxide glasses at room temperature, it gave a median 0.8 of the measured value, and 0.65 to 1.1 for eight in ten. About a quarter of those were measured as diffusivities, which we multiplied by our own heat capacities. For 19 oxide and nitride films the median was 0.8 too, but that range was 0.5 to 1.6, and it predicted the changes between one laboratory's films no better than assuming none. In–Zn and In–Ga–Zn oxides read 0.45 to 0.75, and no oxide of Hf or Zr could be checked. Other temperatures are nearly unchecked, and the cold values can be much lower still, as Si₃N₄'s was at 100 K.", "numerical_tests": "In tests on three to fourteen oxide cells each, other k-points, a higher cutoff or HSE06 moved the value at 300 K by under 2%. Twice the atoms moved Al₂O₃'s by 2%, and SiO₂'s by −1 ± 8%. VASP's force constants, with our own sum, agreed within 3% in two cells.", "cautions": ["Some of these results are doubtful; see the notes after them."], "at_300_k_w_per_m_k": 0.897, "its_standard_error_over_the_cells": 0.01, "by_cell_at_300_k_w_per_m_k": {"1": 0.864, "2": 0.89, "3": 0.88, "4": 0.943, "5": 0.892, "6": 0.911}, "thermal_diffusivity_at_300_k_mm2_per_s": 0.352, "by_temperature_w_per_m_k": {"100 K": 0.431, "150 K": 0.607, "200 K": 0.738, "250 K": 0.831, "300 K": 0.897, "400 K": 0.978, "500 K": 1.02, "600 K": 1.05}, "notes_on_the_results": {"cautions": ["In cell 4, the Bragg reflections are near or over our limit for a glass, so there may be some crystalline order."]}}, "minimum_thermal_conductivity": {"method": "Cahill and Pohl's formula, for comparison, with the speeds of sound from Voigt's averages of VASP's r²SCAN+rVV10 elastic constants. For those a learned potential proposed how the ions follow a strain.", "known_error": "For about 75 oxides and nitrides, the value at 300 K was a median 1.0 times the measured one, and 0.7 to 1.6 for eight in ten. Such cells' Young's moduli average about a fifth under the measured ones, so the speeds are probably a tenth low.", "longitudinal_and_transverse_speeds_km_per_s": [5.27, 2.67], "at_300_k_w_per_m_k": 0.98, "at_high_temperature_w_per_m_k": 1.1}, "thermodynamics": {"method": "Our harmonic sums over the same r²SCAN+rVV10 modes of our DFT code, at constant volume.", "known_error": "They weren't checked against measurements. They leave out anharmonicity, expansion, the glass transition and the configurational entropy.", "heat_capacity_j_per_g_k": {"100 K": 0.135, "150 K": 0.207, "200 K": 0.263, "250 K": 0.305, "300 K": 0.335, "400 K": 0.373, "500 K": 0.395, "600 K": 0.408}, "vibrational_entropy_at_300_k_j_per_k_and_mole_of_atoms": 19.6, "zero_point_energy_mev_per_atom": 67.8}, "vibrations": {"method": "Our sums over the same harmonic r²SCAN+rVV10 modes and Allen–Feldman diffusivities of our DFT code, with the cells pooled. A participation ratio is 1 where all atoms share a mode's energy equally.", "known_error": "They weren't checked against measurements. In four cells of various glasses, VASP's wavenumbers agreed within about 5 cm⁻¹ (root mean square). So small a cell describes the lowest band poorly, and overstates a localised mode's participation ratio.", "columns": ["per cent of the modes", "their mean diffusivity in mm²/s", "per cent of the conductivity at 300 K", "their mean participation ratio at Γ", "per cent of the infrared intensity at Γ, by the Born charges of every cell"], "by_wavenumber_per_cm": {"0 to 50": [1.6, 0.895, 5.3, 0.2, 0.1], "50 to 100": [6.9, 0.521, 13.3, 0.23, 0.8], "100 to 150": [9.5, 0.412, 14.2, 0.26, 1.5], "150 to 200": [8.6, 0.379, 11.5, 0.34, 3.5], "200 to 250": [8.7, 0.327, 9.6, 0.39, 7.3], "250 to 300": [8.1, 0.302, 8.0, 0.4, 10.9], "300 to 350": [7.4, 0.304, 6.9, 0.4, 16.6], "350 to 400": [7.0, 0.318, 6.4, 0.38, 15.2], "400 to 450": [7.4, 0.323, 6.4, 0.37, 13.6], "450 to 500": [7.3, 0.3, 5.4, 0.36, 10.0], "500 to 550": [7.1, 0.281, 4.5, 0.33, 8.0], "550 to 600": [5.7, 0.276, 3.3, 0.29, 5.5], "600 to 650": [3.5, 0.251, 1.7, 0.27, 2.6], "650 to 700": [3.6, 0.262, 1.6, 0.29, 1.4], "700 to 750": [3.6, 0.252, 1.4, 0.25, 1.2], "750 to 800": [2.7, 0.137, 0.5, 0.14, 0.9], "800 to 850": [1.1, 0.061, 0.1, 0.06, 0.7], "900 to 950": [0.1, 0.028, 0.0, 0.01, 0.1]}}, "dielectric_response": {"method": "Perturbation theory in r²SCAN+rVV10 by our DFT code, on a shifted 2×2×2 mesh, with the ions' part from the harmonic modes at Γ. One soft mode can dominate that part in a cell, so these are medians over every cell.", "known_error": "These weren't themselves checked against measurements. In 356 oxide cells both constants were a median 2% above those of a method in VASP, whose static constant erred by about 25% against measured oxides. That one was 1.6 to 1.8 times too high for five of nine films with much La or Zr, and only 0.4 to 0.6 of the four highest measured constants, those of Nb₂O₅, SrTa₂O₆, LaLuO₃ and a bismuth borate.", "electronic_dielectric_constant": 4.58, "static_dielectric_constant": 22.7, "mean_born_charges_e": {"Hf": 5.02, "O": -2.54, "Zr": 5.17}}, "notes_on_the_results": {"remarks": ["1 of the 6 melts showed Bragg peaks at first, and ended amorphous only when cooled again, faster."]}, "run_times": ["r²SCAN+rVV10 relaxation, perturbation theory with a field and Allen–Feldman sums in our DFT code, 6 runs (102 atoms): 713 to 783 s each on 16 vCPUs (AMD EPYC)."]}